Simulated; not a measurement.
{"formula": "Cu2BeSiTe4", "space_group": "I-42m", "property": "point defect", "of": {"defect": "Sm on Cu's site"}, "method": {"name": "HSE06 supercell at one k-point, with the atoms held where r²SCAN+rVV10 left them after a search in PBEsol, and corrected for its size, with the 4f electrons of Sm held in the core, as many as Sm³⁺ has", "program": "VASP 6.6.1, with our DFT code for the band gap and the permittivities, our DFT code for the step to the valence-band top, and pydefect 0.10.1 for the correction", "known_error": "This sort of defect wasn't checked systematically, but donors' levels deeper than 0.1 eV were 0.3 eV from measured ones on average, and anion vacancies' 0.5 eV; any level at which the 4f shell of Sm gains or loses an electron is missing, and so is any charge that needs one. Any check of this hybrid's levels against measurement, here or in the notes, used r²SCAN's step from the supercell's highest filled level to the valence-band top. None was repeated with the hybrid's own step, which is used here. That step is calculated in our DFT code, and is taken to be the same in VASP."}, "notes": ["Charges from +2 to 0 were calculated, in a supercell of 48 atoms whose images lie 10.9 Å apart. There, at one mean-value k-point, away from Γ, VASP relaxed 15 defect structures with PBEsol, and then, with r²SCAN+rVV10, the best at each charge that the defect held. A relaxation stops, often at its first step in the second functional, once it is predicted to gain under 4 meV more in the first or 8 meV in the second, and that gain is counted. One that runs out of steps may have up to 50 meV left. The size correction (after Kumagai and Oba) uses a static permittivity of 11.9 to 12.0 by axis.", "The remaining notes are on the crystal's structure and ground state.", "The ground state's two gaps alone don't show whether spin–orbit coupling has inverted the bands.", "r²SCAN+rVV10 puts Cu's and Ag's filled d levels too high, so such a compound's gap is typically 0.6 to 1.1 eV too narrow, and can close.", "With spin–orbit coupling a gap in r²SCAN+rVV10 is usually too narrow, unless the bands are inverted, so it needn't be nearer the real one than the gap without."], "caution": "Some of these results are doubtful; see the notes after them.", "structure": {"cell": {"a": 5.786, "c": 11.838}, "sites": [["Cu", "4d", 0, 0.5, 0.25], ["Be", "2a", 0, 0, 0], ["Si", "2b", 0, 0, 0.5], ["Te", "8i", 0.244, 0.244, 0.1245]], "relaxed_in": "r²SCAN+rVV10", "starting_structure": "a calculated one, made by putting other elements into a structure from the Materials Project or the Crystallography Open Database and relaxing it with the learned potential PET-OMat"}, "values": {"host_band_gap_eV": 0.82, "stable_charges": [2, 1, 0], "further_charges_may_be_stable": true, "transition_levels": [{"charges": "+2/+1", "above_valence_band_eV": 0.17, "below_conduction_band_eV": 0.64}, {"charges": "+1/0", "above_valence_band_eV": 0.2, "below_conduction_band_eV": 0.62}]}, "ground_state": {"method": "r²SCAN+rVV10", "program": "our DFT code", "energy_above_hull_meV_per_atom": 33, "magnetic_order": "none"}, "notes_on_the_results": {"notes": ["VASP then ran HSE06 on three of the defect's structures and on the perfect cell, with the atoms held. Those are the states that were stable in r²SCAN or might become so, and the hybrid hasn't tested any other charge. The valence-band top is the perfect cell's highest level, moved by HSE06's own step from its k-point to the true top, and the gap of 0.8 eV is HSE06's by our DFT code. These values leave out spin–orbit coupling, which narrows the ground state's gap by 0.16 eV. The step from the perfect cell's highest filled level to the valence-band top is 0.40 eV, by two HSE06 runs in our DFT code on r²SCAN+rVV10's structures: the perfect supercell at its one k-point, and the crystal's own cell on a k-mesh. Having only one k-point shifts that level, usually downwards through the exact exchange, and counting the step from it cancels that error.", "As the Fermi level rises through the gap, the defect's charge goes from +2 to +1, then 0. (+2/+1) lies 0.17 eV above the valence-band top and 0.64 eV below the conduction-band bottom. (+1/0) lies 0.20 eV above the valence-band top and 0.62 eV below the conduction-band bottom. No negative state was found to be stable in the gap.", "Counting from the valence-band top, the study from r²SCAN+rVV10's energies, in the same gap, has (+2/+1) at 0.23 eV; (+1/0) at 0.32 eV.", "At a charge of +2, it has 1 Cu at 2.90 Å, 5 Te at 2.92 to 3.45 Å, 1 Be at 3.12 Å and 1 Si at 3.20 Å, where Cu had 4 Te at 2.53 Å (of which 1 Te is now 3.82 Å away), and lies 1.6 Å off the site. At a charge of +1, with one unpaired electron and 74% of the atoms' spin on one Sm, three Te and one Si, it has 1 Si at 2.75 Å, 1 Cu at 2.82 Å, 6 Te at 2.94 to 3.26 Å and 1 Be at 2.95 Å, where Cu had 4 Te at 2.53 Å (of which 1 Te is now 4.45 Å away), and lies 2.1 Å off the site. At a charge of 0, it has 1 Si at 2.63 Å, 1 Cu at 2.85 Å, 1 Be at 2.92 Å and 6 Te at 2.99 to 3.18 Å, where Cu had 4 Te at 2.53 Å (of which 1 Te is now 4.80 Å away), and lies 2.4 Å off the site.", "The 4f electrons of Sm are held in the core, so any band edge, level or trapping that they would bring is left out. No run was made at a negative charge, since the search stops where PBEsol shows no level of the defect's own for more electrons, so such a state isn't ruled out. That near the valence-band top, and at so high a charge, (+2/+1) may not lie in the gap at all, given the error of the correction for the cell's size. Not every starting structure settled in the search for a distortion that traps an electron at a charge of +2, so a lower state at a charge of +1 may have been missed.", "At a charge of +1 and 0 it has moved so far that it is really an interstitial beside a vacancy. Only the nearest neighbours are listed, so longer bonds may be left out.", "The charge +1 is stable by only 0.01 eV, which is within this method's error, so it may not be stable at all."]}, "run_times": {"this_property": ["Our DFT code, r²SCAN single point, 2 runs (8 atoms): 6 s (75 k-points) and 17 s (200 k-points) on 4 vCPUs.", "Our DFT code, r²SCAN single point with band energies, 3 runs (8 atoms): from 8 s (5×5×5 k-mesh, bands at 4 k-points) to 18 s (147 k-points, bands at 71 k-points) on 4 vCPUs, summing to 35 s.", "Our DFT code, HSE06 single point with band energies (8 atoms, 75 k-points, bands at 3 k-points): 89 s on 16 vCPUs (AMD EPYC).", "Our DFT code, HSE06 single point (8 atoms, 75 k-points): 22 s on 16 vCPUs (AMD EPYC).", "Our DFT code, r²SCAN DFPT Γ-point phonons, permittivity and Born charges with their ground state (8 atoms, 200 k-points, further k-points of its own for the field's response): 2.7 min on 4 vCPUs (AMD EPYC 9R45).", "pydefect, finite-size charge corrections, 12 runs: 1 to 2 s each on 4 vCPUs (AMD EPYC), summing to 23 s.", "Our DFT code, HSE06 single point of the perfect supercell for the step to the valence-band top (48 atoms, 1 k-point): 11 s on 16 vCPUs (Intel Xeon).", "Our DFT code, HSE06 single point with band edges for the step to the valence-band top (8 atoms, 125 k-points): 18 s on 16 vCPUs (Intel Xeon).", "Its runs, timed or not, include those on the perfect crystal, and the semilocal search for the defect's structures."]}}